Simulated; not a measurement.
{"series": "Knocking atoms off hydroxylated monoclinic HfO₂(-111), with 2.3 terminal OH and 2.3 bridging OH per nm², then modified (OH replaced by Br: 4 in the cell, or 3.1 per nm²), along the normal", "what_changes": "the kicked atoms", "about": "These values are gathered from the members' own records, and the series may have further members that aren't given here. A pair of members is compared in the methods that have both. The methods disagree on it if two put it in opposite orders, each by more than any stated margin, and it's otherwise too close to tell if one is within that margin. Signs are counted likewise. A percentage is null where the mean size is within the margin. Agreement between methods doesn't show that they're right.", "quantities": [{"quantity": "the least kick that takes it off, in eV", "methods_and_checks": ["Molecular dynamics in r²SCAN in VASP, on few k-points, with each threshold found to within 3%. Where surfaces are compared, each has one site, chosen for its few bonds to the host, and beside a foreign atom if any is. It needn't be the easiest site. A group's atoms all get the same velocity, and the threshold for a recoil of just one of them could be quite different. A sample was searched again in other functionals. Three thresholds in r²SCAN were checked against electron-beam damage. A threshold's largest part is the energy to free an atom, which was checked by 24 elements' cohesive energies, without zero-point or spin–orbit terms. In r²SCAN those are a mean of 0.36 eV (6%) off, and the differences between elements 0.51 eV (25%), of which 94% have the right sign. The three thresholds meet the marks that were set beforehand, and those differences miss theirs, of 20%. Neither check has a surface of this sort, so it's unchecked."], "members": [{"member": "Br from atom 117, with 2 bonds to Hf", "note": "Its own record lists doubts.", "r²SCAN": 6.02}, {"member": "HfBr from atom 106, with 7 bonds to Br, Hf and O", "note": "HfBr₂O leaves. After a weaker kick it comes back while moving fast sideways, and might then bounce off. Its own record lists doubts.", "r²SCAN": 22.8}]}, {"quantity": "the frozen removal energy, in eV", "methods_and_checks": ["In VASP, on few k-points. The energy to take the kicked atoms far away with every atom frozen, theirs and the slab's, as single points on the r²SCAN structure. The slab and the free atoms are each neutral, and each the lowest that a few starting spins led to. The other methods start from r²SCAN's electronic states, and only rVV10 has long-range dispersion. Nothing relaxes, so it's more than a desorption energy. It can't be measured."], "members": [{"member": "Br from atom 117, with 2 bonds to Hf", "note": "Its own record lists doubts.", "r²SCAN": 5.12, "r²SCAN+rVV10": 5.31, "PBEsol": 5.2, "RPBE": 4.45, "HSE06": 4.96}, {"member": "HfBr from atom 106, with 7 bonds to Br, Hf and O", "note": "Its own record lists doubts.", "r²SCAN": 21.05, "r²SCAN+rVV10": 21.57, "PBEsol": 20.8, "RPBE": 18.25, "HSE06": 21.1}], "agreement": {"margin": 0.1, "all methods": {"on_each_member's_sign": {"agree": 2, "disagree": 0}, "on_each_pair's_order": {"agree": 1, "disagree": 0}}, "r²SCAN+rVV10 against r²SCAN": {"on_each_member's_sign": {"agree": 2, "disagree": 0}, "on_each_pair's_order": {"agree": 1, "disagree": 0}, "mean_difference": 0.355, "mean_absolute_difference_as_percent_of_the_mean_size": 2.7, "mean_absolute_difference_in_changes_between_members_as_percent_of_their_mean_size": 2.1}, "PBEsol against r²SCAN": {"on_each_member's_sign": {"agree": 2, "disagree": 0}, "on_each_pair's_order": {"agree": 1, "disagree": 0}, "mean_difference": -0.085, "mean_absolute_difference_as_percent_of_the_mean_size": 1.3, "mean_absolute_difference_in_changes_between_members_as_percent_of_their_mean_size": 2.1}, "RPBE against r²SCAN": {"on_each_member's_sign": {"agree": 2, "disagree": 0}, "on_each_pair's_order": {"agree": 1, "disagree": 0}, "mean_difference": -1.74, "mean_absolute_difference_as_percent_of_the_mean_size": 13.3, "mean_absolute_difference_in_changes_between_members_as_percent_of_their_mean_size": 13.4}, "HSE06 against r²SCAN": {"on_each_member's_sign": {"agree": 2, "disagree": 0}, "on_each_pair's_order": {"agree": 1, "disagree": 0}, "mean_difference": -0.055, "mean_absolute_difference_as_percent_of_the_mean_size": 0.8, "mean_absolute_difference_in_changes_between_members_as_percent_of_their_mean_size": 1.3}}}]}